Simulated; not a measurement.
{"formula": "NaPbRhF6", "space_group": "P4_2nm", "property": "Bader charges", "method": {"name": "r²SCAN, with Bader's analysis of the density", "program": "our DFT code", "known_error": "In our tests on over 100 crystals, our DFT code's and VASP's mean charges of an element differed by 0.01 e in the median, and by about 0.3 e at most, in perchlorates, where our DFT code's match a calculation with all the electrons."}, "notes": ["A Bader charge is not an oxidation state: in a salt it's usually smaller, and in an alloy it also counts how the atoms share the space.", "Our own script averages the atoms' charges, and gives any maximum of the density on a bond between two like atoms of a non-metal or metalloid to those atoms.", "The values leave out spin–orbit coupling.", "The remaining notes are on the crystal's structure and ground state.", "In our tests on compounds of Rh, Ir, Pd, Pt or Au with oxygen or a halogen, the gap in r²SCAN was typically 30 to 50% narrower than HSE06's, which may itself be too wide.", "With spin–orbit coupling a gap in r²SCAN is usually too narrow, so it needn't be nearer the real one than the gap without."], "structure": {"cell": {"a": 5.181, "c": 10.435}, "sites": [["Na", "2a", 0, 0, 0], ["Pb", "2a", 0, 0, 0.3291], ["Rh", "2a", 0, 0, 0.6654], ["F", "4c", 0.1742, 0.1742, 0.8115], ["F", "4c", 0.1875, 0.1875, 0.527], ["F", "4c", 0.2284, 0.2284, 0.1607]], "relaxed_in": "r²SCAN", "starting_structure": "a calculated one from the Alexandria database"}, "values": {"mean_charges_e": {"Na": 0.91, "Pb": 1.64, "Rh": 1.68, "F": -0.71}, "mean_basin_volumes_Å3": {"Na": 8.7, "Pb": 22.3, "Rh": 12.2, "F": 16.1}}, "ground_state": {"method": "r²SCAN", "program": "our DFT code", "energy_above_hull_meV_per_atom": 42, "magnetic_order": "none"}, "run_times": {"this_property": ["Our DFT code, r²SCAN single point with Bader charges (18 atoms, 150 k-points): 49 s on 4 vCPUs (Intel Xeon)."]}}